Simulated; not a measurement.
{"formula": "HfNbC2", "space_group": "P4/mmm", "property": "orbital make-up of the electronic states", "method": {"name": "r²SCAN, with Löwdin's projections of the states", "program": "our DFT code", "known_error": "In our tests on 61 crystals, our DFT code and VASP agreed within 0.05 eV on a centre and 1 point on a share nine times in ten, but another choice of orbitals often changes a share by 10 to 60% of itself, and typically moves a centre by 0.1 eV, or by 0.3 for an early metal's d and 0.7 for a metal's p."}, "notes": ["Our DFT code projects the states on free atoms' orbitals, made orthogonal by Löwdin's method, and our own script averages over energy, so counts and shares are approximate.", "A shell's centre is the mean energy of the middle 80% of its filled states, over all its element's atoms, and its marks are the means around their 10% and 90% points. Its count includes its share of the bonds, so a formally empty shell has one too.", "Energies are from the Fermi level, and states are counted down to −17 eV. A shell may have gaps between its marks, so its centre is a mean and needn't be a level. Weight in a distant band can pull a mark far out, and the centre too.", "Densities of states are of both spins, and are converged to about 5%, except beside narrow peaks and in dips. Those at the Fermi level are averaged over about 0.1 eV, so beside a steep edge they take in its tail.", "The rest of the states lies in shells that aren't named, such as most elements' outer s, or in no orbital, as between the atoms. Most metals' empty p shells aren't projected on, so their neighbours' counts and shares take in part of that weight.", "These states are calculated without spin–orbit coupling, which would split Hf 5d."], "structure": {"cell": {"a": 3.226, "c": 4.543}, "sites": [["Hf", "1a", 0, 0, 0], ["Nb", "1d", 0.5, 0.5, 0.5], ["C", "1b", 0, 0, 0.5], ["C", "1c", 0.5, 0.5, 0]], "relaxed_in": "r²SCAN", "starting_structure": "a calculated one from the Open Quantum Materials Database"}, "values": {"filled_shells": {"Hf 5d": {"electrons_per_atom": 2.8, "centre_eV": null, "lower_mark_eV": null, "upper_mark_eV": -1.9}, "Nb 4d": {"electrons_per_atom": 3.8, "centre_eV": null, "lower_mark_eV": null, "upper_mark_eV": -1.4}, "C 2p": {"electrons_per_atom": 3.3, "centre_eV": -3.93, "lower_mark_eV": -5.8, "upper_mark_eV": -1.7}}, "states_at_the_fermi_level_per_eV_per_atom": 0.29, "mean_states_per_eV_per_atom_in_ranges_from_the_fermi_level": {"−1.5 to 0 eV": 0.19, "−0.3 to 0 eV": 0.27, "0 to 0.3 eV": 0.3, "0 to 1.5 eV": 0.36}, "shares_at_the_fermi_level_percent": {"Nb 4d": 45, "C 2p": 29, "Hf 5d": 22, "the rest": 4}, "states_at_the_fermi_level_per_eV_per_atom_of_its_element": {"Hf 5d": 0.25, "Nb 4d": 0.52, "C 2p": 0.16}}, "ground_state": {"method": "r²SCAN", "program": "our DFT code", "energy_above_hull_meV_per_atom": 16, "magnetic_order": "none"}, "notes_on_the_results": {"notes": ["Part of Hf 5d lies far down, among the s bands, which pull its lower mark down to −11.4 eV, and can pull its centre too, which comes out at −4.75 eV, so neither is given as a value.", "Part of Nb 4d lies far down, among the s bands, which pull its lower mark down to −9.8 eV, and can pull its centre too, which comes out at −4.35 eV, so neither is given as a value.", "Within 1.5 eV of the Fermi level the density of states, per eV and atom and averaged over about 0.1 eV, is highest (0.49) at the upper end of that range. Within 1.5 eV of the Fermi level it is lowest (0.12) at −1.40 eV.", "The remaining notes are on the crystal's structure and ground state.", "The crystal lies 16 meV per atom above another structure of this formula, one from the Materials Project in space group R-3m."]}, "run_times": {"this_property": ["Our DFT code, r²SCAN single point with density of states (4 atoms, 968 k-points, 6,000-point k-mesh for the density of states): 15 s on 4 vCPUs (AMD EPYC)."]}}